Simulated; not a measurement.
{"formula": "Cs3HSe2O8", "space_group": "C2/m", "property": "quasiparticle band gap", "method": {"name": "G₀W₀ from r²SCAN, without phonons or spin–orbit coupling, but for the values that name the coupling", "program": "dft", "known_error": "In our tests on 11 crystals to which it gave over 7 eV, G₀W₀ from r²SCAN missed the measured band gap by 0.45 eV on average and by up to 0.9, and was too wide in all five oxides and too narrow in three of four fluorides."}, "notes": ["For the gap with spin–orbit coupling, each band edge is moved as the coupling moves it in r²SCAN.", "Excitons absorb light below this gap: by some tens of meV in a covalent semiconductor, by up to several tenths of an eV in an oxide, and by 1 to 4 eV where molecular ions or separate groups, such as NO₂⁻ or VO₄³⁻, hold them.", "The DFT code gives the quasiparticle levels, and our own scripts extrapolate them in plane waves and k-points and interpolate them onto a denser mesh of k-points.", "Coordinates of k are in the reciprocal axes of the conventional cell."], "caution": "Some of these results are doubtful; see the notes after them.", "structure": {"cell": {"a": 10.932, "b": 6.382, "c": 8.458, "beta": 112.09}, "sites": [["Cs", "2a", 0, 0, 0], ["Cs", "4i", 0.1973, 0, 0.609], ["H", "2b", 0, 0.5, 0], ["Se", "4i", 0.4301, 0, 0.2358], ["O", "4i", 0.2893, 0, 0.2608], ["O", "4i", 0.3961, 0, 0.0214], ["O", "8j", 0.0165, 0.2875, 0.3112]], "relaxed_in": "r²SCAN", "starting_structure": "a calculated one from the Materials Project"}, "values": {"band_gap_eV": 7.68, "gap_type": "indirect, but nearly direct", "valence_top_at": "zone-boundary point k = (0.5, 0.5, 0)", "conduction_bottom_at": "Γ", "least_direct_gap_eV": 7.7, "least_direct_gap_at": "Γ", "numerical_error_eV": 0.07, "quasiparticle_weight_at_valence_top": 0.79, "quasiparticle_weight_at_conduction_bottom": 0.85, "gap_between_the_same_states_in_r²SCAN_eV": 4.83, "gap_between_the_same_states_with_bare_exchange_eV": 15.0, "band_gap_with_spin_orbit_eV": 7.68, "least_direct_gap_with_spin_orbit_eV": 7.71}, "ground_state": {"method": "r²SCAN", "program": "dft", "energy_above_hull_meV_per_atom": 0, "band_gap_eV": 4.83, "magnetic_order": "none"}, "notes_on_the_results": {"notes": ["Other k-points, in another valley or along a flat band, lie so near an edge in energy that whether the gap is direct is too close to tell. Taken at face value, the valence band is 0.01 eV lower at the zone-boundary point k = (0, 0, 0.5) than at the zone-boundary point k = (0.5, 0.5, 0).", "On 18 k-points, with the screening and the empty bands cut off at 100 eV, G₀W₀'s gap is an unconverged 7.42 eV. Extrapolating the mesh, from 9 and 18 points, changes that by −0.02 eV. Extrapolating the basis, by runs with harder PAW files and cutoffs of up to 260 eV on a coarser mesh, and by a remainder that is fitted to higher cutoffs in small cells, changes it by +0.28 eV. An edge lies between the mesh's points, where the correction is interpolated. The numerical error is about ±0.07 eV, mostly from the basis.", "Leaving out phonons usually makes so wide a gap wider than the real one, but G₀W₀ itself can fall short here, and the two errors then partly cancel: against measured gaps with the phonons' narrowing removed, G₀W₀ from r²SCAN was 0.3 eV too narrow in MgO and 0.9 in LiF.", "Spin–orbit coupling changes r²SCAN's gap by under 0.02 eV."]}, "run_times": {"this_property": ["G₀W₀@r²SCAN quasiparticle energies with their ground state, 4 runs (14 atoms): from 17 s (9 k-points, 675 bands, 100 eV screening cutoff) to 61 s (4 k-points, 1,370 bands, 165 eV screening cutoff) on 4 vCPUs (Intel Xeon), summing to 2.2 min.", "G₀W₀@r²SCAN quasiparticle energies with their ground state, 2 runs (14 atoms): 11 s (18 k-points, 675 bands, 100 eV screening cutoff) and 77 s (4 k-points, 2,657 bands, 260 eV screening cutoff) on 16 vCPUs (AMD EPYC).", "r²SCAN single point with band energies (14 atoms, 30 k-points, bands at 8 k-points): 12 s on 4 vCPUs (Intel Xeon).", "r²SCAN+SOC single point with band energies (14 atoms, 30 k-points, with a search for the band edges over many further k-points): 32 s on 16 vCPUs (Intel Xeon).", "Together these used 42 vCPU-minutes."]}}